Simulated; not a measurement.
{"formula": "Ba4SbI3", "space_group": "P2/c", "property": "Bader charges", "method": {"name": "r²SCAN+rVV10, with Bader's analysis of the density", "program": "our DFT code", "known_error": "In our tests on over 100 crystals, our DFT code's and VASP's mean charges of an element differed by 0.01 e in the median, and by about 0.3 e at most, in perchlorates, where our DFT code's match a calculation with all the electrons."}, "notes": ["A Bader charge is not an oxidation state: in a salt it's usually smaller, and in an alloy it also counts how the atoms share the space.", "Our own script averages the atoms' charges, and gives any maximum of the density on a bond between two like atoms of a non-metal or metalloid to those atoms.", "Electrons between the atoms, as in an electride, count as an atom's unless the density has a maximum there.", "The values leave out spin–orbit coupling."], "structure": {"cell": {"a": 8.541, "b": 9.876, "c": 8.6, "beta": 109.47}, "sites": [["Ba", "4g", 0.2333, 0.1157, 0], ["Ba", "4g", 0.2407, 0.3698, 0.491], ["Sb", "2e", 0, 0.1299, 0.25], ["I", "2e", 0, 0.6263, 0.25], ["I", "2f", 0.5, 0.375, 0.25], ["I", "2f", 0.5, 0.8715, 0.25]], "relaxed_in": "r²SCAN+rVV10", "starting_structure": "a calculated one from the Alexandria database"}, "values": {"mean_charges_e": {"Ba": 1.24, "Sb": -1.96, "I": -0.99}, "mean_basin_volumes_Å3": {"Ba": 31.5, "Sb": 58.3, "I": 52.5}}, "ground_state": {"method": "r²SCAN+rVV10", "program": "our DFT code", "energy_above_hull_meV_per_atom": 3, "magnetic_order": "none"}, "run_times": {"this_property": ["Our DFT code, r²SCAN+rVV10 single point with Bader charges (16 atoms, 128 k-points): 34 s on 16 vCPUs (Intel Xeon)."]}}